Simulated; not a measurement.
{"formula": "ScTi2ZnN", "space_group": "P4/mmm", "property": "relaxed structure and formation energy", "method": {"name": "r²SCAN", "program": "dft", "known_error": "On compounds other than oxides and halides in our tests, it missed measured formation enthalpies by 0.06 eV per atom and volumes by 1.6% on average. Its competing phases and elements may have used any of our builds. Put on one zero, their energies agreed within 0.13 meV per atom in nine of ten, but about one magnetic run in fifty ended in another state."}, "notes": ["A learned potential took the relaxation's first steps, and DFT finished it. No distortion of lower symmetry was looked for, except any that an order of spins or orbitals brings, so the crystal may be unstable against one.", "The hull is built from a list of measured and predicted phases of these elements, in the same method. Most of those were relaxed by a learned potential and then loosely by DFT, which in a few left the potential's cell as it was.", "In our tests the cohesive energies of 22 transition metals missed by 0.4 eV per atom on average, and a compound carries its elements' errors in proportion.", "The states at the Fermi level are averaged over about 0.1 eV.", "Our list of phases has no other structure of this formula, so none was compared."], "caution": "Some of these results are doubtful; see the notes after them.", "values": {"formation_energy_eV_per_atom": -0.995, "energy_above_hull_meV_per_atom": 45, "cohesive_energy_eV_per_atom": 4.93, "band_gap_eV": 0.0, "states_at_fermi_level_per_eV_per_atom": 0.48, "unenhanced_sommerfeld_coefficient_mJ_per_K2_per_mol_of_atoms": 1.13, "density_g_per_cm3": 4.99, "volume_Å3_per_atom": 14.66, "magnetic_order": "antiferromagnetic", "kind_of_order_is_decided_in_this_method": true, "net_moment_μB_per_formula_unit": 0.0, "dimensions_of_bonding": 3, "is_polar": false, "nearest_neighbours_Å": {"Ti–N": 2.05, "Sc–N": 2.17, "Sc–Zn": 2.91}, "neighbours": {"Sc": "2 N at 2.17 Å (180° apart), 4 Zn at 2.91 Å and 8 Ti at 2.99 Å", "Ti": "2 N at 2.05 Å (180° apart), 4 Ti at 2.91 Å, 4 Sc at 2.99 Å and 4 Zn at 2.99 Å", "Zn": "4 Sc at 2.91 Å and 8 Ti at 2.99 Å [cuboctahedron]", "N": "4 Ti at 2.05 Å and 2 Sc at 2.17 Å [NTi₄Sc₂ octahedron]"}, "lowest_mixture_of_other_formulas": [{"formula": "Ti3ZnN", "space_group": "Cmcm", "share_of_atoms": 0.667, "formation_energy_eV_per_atom": -1.005, "structure_is_from": "the Materials Project"}, {"formula": "Sc3ZnN", "space_group": "R-3c", "share_of_atoms": 0.333, "formation_energy_eV_per_atom": -1.109, "structure_is_from": "OQMD"}], "energy_above_that_mixture_meV_per_atom": 45}, "structure": {"cell": {"a": 4.11, "c": 4.338}, "sites": [["Sc", "1a", 0, 0, 0], ["Ti", "2e", 0, 0.5, 0.5], ["Zn", "1c", 0.5, 0.5, 0], ["N", "1b", 0, 0, 0.5]], "relaxed_in": "r²SCAN", "before_relaxation": {"source": "a calculated one from the Alexandria database", "space_group": "P4/mmm", "cell": {"a": 4.136, "c": 4.351}, "sites": [["Sc", "1a", 0, 0, 0], ["Ti", "2e", 0, 0.5, 0.5], ["Zn", "1c", 0.5, 0.5, 0], ["N", "1b", 0, 0, 0.5]]}}, "notes_on_the_results": {"notes": ["The formation energy is relative to hcp Sc (ferromagnetic in r²SCAN, unlike the real metal; the moments lower that metal by about 40 meV per Sc atom), ω-Ti (lower in r²SCAN than its usual form), hcp Zn and N₂ molecules.", "Only some starts reach its moments, and DFT often gives such a metal moments that the real one lacks, so this one's may not be real."]}, "run_times": {"relaxation_and_ground_state": ["The learned potential PET-MAD, first guess at the structure, which DFT may not use (5 atoms): 9 s on 4 vCPUs (AMD EPYC).", "r²SCAN single point, 13 runs: from 4 s (5 atoms, 588 k-points, light settings) to 23 s (10 atoms, 576 k-points, spin-polarised) on 4 vCPUs (AMD EPYC), summing to 2.0 min.", "r²SCAN relaxation (5 atoms, 490 k-points, 5 steps): 6 s on 4 vCPUs (AMD EPYC).", "r²SCAN relaxation (10 atoms, 576 k-points, spin-polarised, 4 steps): 18 s on 16 vCPUs (AMD EPYC).", "r²SCAN single point with band energies (10 atoms, 576 k-points, bands at 160 k-points, spin-polarised): 19 s on 16 vCPUs (AMD EPYC).", "Together these used 19 vCPU-minutes."]}}